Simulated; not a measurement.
{"fragment": "MoNF5", "formula": "MoNF5", "face": "β-Mo₂N(001)", "about": "Part of a network of reactions for the thermal atomic layer deposition of Mo2N on itself. The slab was cut from the crystal at rev-vdW-DF2's lattice (a = 4.244, c = 7.987 Å), and is 10.3 Å thick, with its lowest 67% of atoms held and Mo and N outermost. In rev-vdW-DF2 it had the lowest surface energy of 12 endings with the film's own formula, of 8 low-index faces that aren't polar, each in its smallest cell. In rev-vdW-DF2's tests of this slab with Cl, CO and an adatom, a finer k-mesh than the energies' moved an energy of adsorption by up to 0.03 eV (1.3%), a wider cell (where the site was the same) by 0.01 eV (0.4%), and more held layers by 0.01 eV (0.6%), where the percentages are of those energies' mean size. In rev-vdW-DF2 3.5% of the bulk crystal's phonon modes are imaginary, down to 125i cm⁻¹, so it may distort, though this slab didn't. By that functional's static energies this ending would take up more N wherever the film is stable, so a lone fragment here binds to a face that would probably be partly covered. Vibrations are taken on a rigid slab, so by the reduced mass the stretch of a bond to one of its N, other than H's, can be a quarter or more too low. The film is taken to be this form of the crystal, though it may grow in another, or be amorphous.", "method": "Plane-wave PAW DFT. rev-vdW-DF2 made the structures and vibrations, from starts that learned potentials proposed, and r²SCAN+rVV10, optB88-vdW and RPBE are single points on those structures. optB88-vdW is close kin to rev-vdW-DF2, so their agreement shows little, and RPBE has no dispersion, so it binds large fragments too weakly. A star marks what is adsorbed. Each fragment is alone in its cell on a clean face, where a film that grows is crowded and rough. Energies are electronic, with no zero-point energy unless they say so. The slab is Mo72N36, with its lowest 72 atoms held, in a cell of 1.08 nm² by 27.5 Å, with a dipole correction. Its k-mesh is 2×2 shifted for structures and 3×3 shifted for energies, which are extrapolated from a Gaussian smearing of 0.2 eV. Each energy had a search for lower electronic states. rev-vdW-DF2's also tested for a magnet, and the other methods have spin only where it found one. Free molecules and solids were relaxed in rev-vdW-DF2 too, in cells and meshes of their own, and each method has one cutoff for them and the slab. Atoms count as bonded within 1.22 times the sum of their covalent radii plus 0.1 Å, and hollows of different stacking aren't told apart. Wavenumbers are with the slab held still, so by the reduced mass the stretch of a bond to one of its atoms is too low, by up to about half where that atom is much the lighter.", "search": "The learned potential PET-MAD relaxed 112 starts, which were made by docking it at random sites. It then tried 96 changes to the lowest. Another learned potential relaxed 144 more starts. DFT relaxed 4 of the proposed structures.", "known_errors": ["Against 9 binding energies of H, O and small molecules on Ru, Rh and Ir, derived from measurements, the mean absolute error was 0.33 eV (29% of the mean size) in rev-vdW-DF2, 0.49 (43%) in r²SCAN+rVV10, 0.33 (29%) in optB88-vdW and 0.29 (25%) in RPBE. In rev-vdW-DF2, all of them were too strong. RPBE's error is mostly that of NH₃ and two alkanes, which it binds too weakly or not at all. In rev-vdW-DF2, 7 differences between them of over 0.2 eV (0.61 on average) were 25% off, and 100% had the right sign. So rev-vdW-DF2 missed our pass mark (0.2 eV and 25%, with differences under 50% off and 85% right in sign). Trends between faces are barely tested. No measured case had a halogen, a precursor or a large ligand, or was on Mo or a compound.", "In all 26 whole reactions that were checked against tabulated enthalpies (of metal halides, carbonyls and RuO₄), all four methods put the way from the gaseous precursor to the film too far uphill, by a mean 1.6 to 1.9 eV a molecule (47% to 57% of the mean size). Their spread doesn't show this error, and how it's shared among the steps is unknown.", "A random 75 early fragments were searched again, about three times as hard and from another seed. In rev-vdW-DF2 that found a state over 0.1 eV lower (3% of a mean formation energy) in 6 of them, by at most 0.8 eV. The larger ones among them had had about 50 to 65 starts on PET-MAD, where later ones have 112."], "first_starts_that_became_something_else_on_PET-MAD": {"MoNF4* + F*": 17, "MoNF3* + 2 F*": 4}, "formation_energy_eV": {"reaction": "Mo(solid) + 5 HF(g) + NH3(g) → MoNF5* + 4 H2(g)", "rev-vdW-DF2": -5.1, "r²SCAN+rVV10": -6.08, "optB88-vdW": -5.71, "RPBE": -3.04, "range": "3.04 eV, 61% of their mean size (0.98 eV without RPBE)", "signs": "agree"}, "in_rev-vdW-DF2": {"bonded": "Mo to 4 Mo; F to 1 Mo (×4); N to 5 Mo", "bonds_to_the_slab_Å": {"Mo1–Mo(s)": [2.68, 2.89, 3.2, 3.28], "F2–Mo(s)": [2.12], "F3–Mo(s)": [2.13], "F5–Mo(s)": [2.14], "F6–Mo(s)": [2.11], "N7–Mo(s)": [2.06, 2.12, 2.14, 2.21, 2.32]}, "own_bonds_Å": {"Mo1–F2": 2.05, "Mo1–F3": 2.08, "Mo1–F4": 1.89, "Mo1–F5": 2.06, "Mo1–F6": 2.08, "Mo1–N7": 2.07}, "bader_charge_e": -2.6, "bader_charges_e": {"Mo1": 2.08, "F2": -0.67, "F3": -0.68, "F4": -0.59, "F5": -0.66, "F6": -0.68, "N7": -1.4}, "work_function_eV": {"clean": 4.15, "with_it": 5.43}, "d_band_centre_of_the_bonded_atoms_when_clean_eV": -0.33, "moment_of_the_cell_μB": 1.12, "largest_move_of_a_slab_atom_Å": 0.32, "wavenumbers_cm-1": "72 82 133 144 164 169 179 211 218 305 315 326 334 348 402 412 429 460 474 611 633", "poses_and_their_eV_above_it_on_the_structures_mesh": [["Mo to 4 Mo; F to 1 Mo (×4); N to 5 Mo", 0.0], ["Mo to 4 Mo; F to 1 Mo (×4); N to 5 Mo", 0.07], ["Mo to 1 Mo; F to 1 Mo (×3); N to 1 Mo", 0.11], ["Mo to 1 Mo; F to 1 Mo (×3); N to 1 Mo", 0.18]], "structure_Å": "Mo1 0.00 0.00 1.87; F2 1.35 -1.54 1.91; F3 -1.49 -1.45 1.83; F4 -0.04 -0.04 3.76; F5 1.46 1.44 2.00; F6 -1.57 1.37 1.94; N7 -0.45 0.01 -0.15; Mo(s) 1.24 1.31 -0.12; Mo(s) -1.79 -1.73 -0.26; Mo(s) 1.23 -1.58 -0.21; Mo(s) -1.97 1.52 -0.13; Mo(s) -0.26 -0.32 -2.17"}, "doubts": ["Some of these results are doubtful; see the notes after them."], "notes_on_the_results": {"doubts": ["It has a moment in r²SCAN+rVV10 that differs from rev-vdW-DF2's by over 2 μB, so that energy may include the slab's own magnetism."]}, "run_times": ["a search for a fragment's poses with the learned potential PET-MAD (115 atoms): 784 s on 16 vCPUs (AMD EPYC).", "relaxations with a learned potential, and not DFT (115 atoms): 23 s on one shared H100.", "rev-vdW-DF2 relaxation of a slab, 5 runs (108 to 115 atoms): 56 to 1,667 s each on 16 vCPUs (AMD EPYC, Intel Xeon).", "rev-vdW-DF2 single point on a slab, with a search for lower electronic states, 2 runs (108 atoms): 31 to 1,487 s each on 16 vCPUs (AMD EPYC, Intel Xeon).", "r²SCAN+rVV10 single point on a slab, with a search for lower electronic states (108 atoms): 227 s on 16 vCPUs (AMD EPYC).", "optB88-vdW single point on a slab, with a search for lower electronic states (108 atoms): 95 s on 16 vCPUs (Intel Xeon).", "RPBE single point on a slab, with a search for lower electronic states (108 atoms): 122 s on 16 vCPUs (Intel Xeon).", "rev-vdW-DF2 single point on a slab, with a search for lower electronic states (115 atoms): 254 s on 32 vCPUs (AMD EPYC).", "rev-vdW-DF2 force constants of an adsorbate by finite differences in the DFT code, 2 runs (115 atoms): 2,252 to 2,373 s each on 16 vCPUs (Intel Xeon).", "r²SCAN+rVV10 single point on a slab, with a search for lower electronic states (115 atoms): 637 s on 32 vCPUs (AMD EPYC).", "optB88-vdW single point on a slab, with a search for lower electronic states (115 atoms): 210 s on 32 vCPUs (AMD EPYC).", "RPBE single point on a slab, with a search for lower electronic states (115 atoms): 362 s on 32 vCPUs (AMD EPYC)."]}